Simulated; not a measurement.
{"formula": "Te2O3F2", "space_group": "P-1", "property": "point defect", "of": {"defect": "interstitial Te"}, "method": {"name": "HSE06 supercell at one k-point, with the atoms held where r²SCAN+rVV10 left them after a search in PBEsol, and corrected for its size", "program": "VASP 6.6.1, with our DFT code for the band gap and the permittivities, and pydefect 0.10.1 for the correction", "known_error": "This sort of defect wasn't checked systematically, but donors' levels deeper than 0.1 eV were 0.3 eV from measured ones on average, and anion vacancies' 0.5 eV."}, "notes": ["Charges from +6 to −4 were calculated, in a supercell of 70 atoms whose images lie 9.9 Å apart. There, at one mean-value k-point, away from Γ, VASP relaxed 34 defect structures with PBEsol, and then, with r²SCAN+rVV10, the best at each charge that the defect held. A relaxation stops, often at its first step in the second functional, once it is predicted to gain under 4 meV more in the first or 8 meV in the second, and that gain is counted. One that runs out of steps may have up to 50 meV left. The size correction (after Kumagai and Oba) uses a static permittivity of 8 to 21 by axis.", "The remaining notes are on the crystal's structure and ground state.", "The gap in r²SCAN+rVV10 is typically 20 to 30% too narrow, by our tests."], "caution": "Some of these results are doubtful; see the notes after them.", "structure": {"cell": {"a": 5.073, "b": 6.225, "c": 6.821, "alpha": 98.32, "beta": 110.6, "gamma": 92.58}, "sites": [["Te", "2i", 0.1189, 0.4026, 0.2151], ["Te", "2i", 0.364, 0.0279, 0.7552], ["O", "2i", 0.0104, 0.8726, 0.7044], ["O", "2i", 0.14, 0.6838, 0.0665], ["O", "2i", 0.3874, 0.1504, 0.0699], ["F", "2i", 0.1762, 0.4606, 0.708], ["F", "2i", 0.3897, 0.8019, 0.5224]], "relaxed_in": "r²SCAN+rVV10", "starting_structure": "a calculated one from the Materials Project"}, "values": {"host_band_gap_eV": 4.66, "stable_charges": [6, 4, 2, 0, -1, -2, -3, -4], "transition_levels": [{"charges": "+6/+4", "above_valence_band_eV": 0.91, "below_conduction_band_eV": 3.74}, {"charges": "+4/+2", "above_valence_band_eV": 1.82, "below_conduction_band_eV": 2.84}, {"charges": "+2/0", "above_valence_band_eV": 2.35, "below_conduction_band_eV": 2.31}, {"charges": "0/-1", "above_valence_band_eV": 3.49, "below_conduction_band_eV": 1.17}, {"charges": "-1/-2", "above_valence_band_eV": 3.7, "below_conduction_band_eV": 0.96}, {"charges": "-2/-3", "above_valence_band_eV": 3.76, "below_conduction_band_eV": 0.89}, {"charges": "-3/-4", "above_valence_band_eV": 3.99, "below_conduction_band_eV": 0.67}]}, "ground_state": {"method": "r²SCAN+rVV10", "program": "our DFT code", "energy_above_hull_meV_per_atom": 0, "magnetic_order": "none"}, "notes_on_the_results": {"notes": ["VASP then ran HSE06 on eleven of the defect's structures and on the perfect cell, with the atoms held. Those are the states that were stable in r²SCAN or might become so, and the hybrid hasn't tested any other charge. The valence-band top is the perfect cell's highest level, moved by r²SCAN's step from its k-point to the true top, and the gap of 4.7 eV is HSE06's by our DFT code. These values leave out spin–orbit coupling, which narrows the ground state's gap by 0.06 eV.", "As the Fermi level rises through the gap, the defect's charge goes from +6 to +4, then +2, then 0, then −1, then −2, then −3, then −4. (+6/+4) lies 0.91 eV above the valence-band top and 3.74 eV below the conduction-band bottom. It takes more than one electron at once (negative U), and there the charge +5 lies 0.74 eV higher. (+4/+2) lies 1.82 eV above the valence-band top and 2.84 eV below the conduction-band bottom. It takes more than one electron at once (negative U), and there the charge +3 lies 0.96 eV higher. (+2/0) lies 2.35 eV above the valence-band top and 2.31 eV below the conduction-band bottom. It takes more than one electron at once (negative U), and there the charge +1 lies 0.44 eV higher. (0/−1) lies 3.49 eV above the valence-band top and 1.17 eV below the conduction-band bottom. (−1/−2) lies 3.70 eV above the valence-band top and 0.96 eV below the conduction-band bottom. (−2/−3) lies 3.76 eV above the valence-band top and 0.89 eV below the conduction-band bottom. (−3/−4) lies 3.99 eV above the valence-band top and 0.67 eV below the conduction-band bottom.", "Counting from the valence-band top, the study from r²SCAN+rVV10's energies, in the same gap, has (+6/+4) at 0.96 eV; (+4/+2) at 1.63 eV; (+2/0) at 2.33 eV; (0/−1) at 3.34 eV; (−1/−2) at 3.68 eV; (−2/−4) at 3.74 eV.", "At a charge of +4, it has 5 O at 1.95 to 2.36 Å, and one Te atom has moved 0.8 Å away from it. At a charge of +2, it has 1 O at 1.91 Å and 2 F at 1.98 to 2.15 Å, and one F atom has moved 1.5 Å away from it. At a charge of +6, it has 6 O at 1.93 Å. At a charge of 0, it has 1 F at 1.96 Å, and one F atom has moved 1.8 Å away from it. At a charge of −1, with one unpaired electron and 58% of the atoms' spin on one Te, it has 1 F at 2.32 Å and 1 Te at 2.73 Å, and one F atom has moved 2.3 Å away from it.", "At a charge of +6 at least one starting structure didn't settle, or rearranged the whole cell, and is left out. At a charge of +6 the correction for the cell's size is 6.4 eV. It takes the charge as a point, and hasn't been tested here at so high a charge, so what rests on that state is less sure than usual.", "Each charge's spin was chosen at a k-point that splits degenerate levels, and in PBEsol unless another came close there, so a higher one may be the true one. Only its likeliest places were calculated, so a lower one may have been missed. At a charge of −1 it has pushed one F so far that it may have taken that atom's site, and left that atom as the interstitial. The two may then cost less apart. Only the nearest neighbours are listed, so longer bonds may be left out.", "The charges −1, −2 and −3 are stable by 0.12 eV at most, which is within this method's error, so they may not all be stable. In the study in r²SCAN, the last electron at a charge of −3 and −4 is bound hardly more deeply, if at all, than one that traps itself in the perfect crystal, which gains 0.79 eV with its self-interaction avoided. So it may belong or pass to the host, and those charges may not be stable. HSE06 often makes so wide a gap too narrow, by a few tenths of an eV or, in the widest, by over 2 eV, so levels may lie further from one edge or both than is given, and one just inside the true gap may be missed."]}, "run_times": {"this_property": ["Our DFT code, r²SCAN single point (14 atoms, 48 k-points): 10 s on 4 vCPUs (AMD EPYC).", "Our DFT code, r²SCAN single point (14 atoms, 210 k-points): 9 s on 16 vCPUs (AMD EPYC).", "Our DFT code, r²SCAN single point with band energies, 2 runs (14 atoms): 8 s (112 k-points, bands at 4 k-points) and 11 s (48 k-points, bands at 179 k-points) on 16 vCPUs (AMD EPYC).", "Our DFT code, r²SCAN single point with band energies, 2 runs (14 atoms, 48 k-points): 11 s (bands at 15 k-points) and 12 s (bands at 38 k-points) on 4 vCPUs (AMD EPYC).", "Our DFT code, HSE06 single point with band energies (14 atoms, 36 k-points, bands at 6 k-points): 83 s on 16 vCPUs (AMD EPYC).", "Our DFT code, r²SCAN DFPT Γ-point phonons, permittivity and Born charges with their ground state (14 atoms, 48 k-points, further k-points of its own for the field's response): 34 s on 16 vCPUs (AMD EPYC).", "pydefect, finite-size charge corrections, 49 runs: 2 to 4 s each on 4 vCPUs, summing to 2.1 min.", "Its runs, timed or not, include those on the perfect crystal, and the semilocal search for the defect's structures."]}}